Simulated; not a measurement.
{"formula": "KAgMoBr6", "space_group": "C2/c", "property": "Bader charges", "method": {"name": "r²SCAN+U+rVV10 (U = 2.7 eV on Mo), with Bader's analysis of the density", "program": "our DFT code", "known_error": "In our tests on over 100 crystals, our DFT code's and VASP's mean charges of an element differed by 0.01 e in the median, and by about 0.3 e at most, in perchlorates, where our DFT code's match a calculation with all the electrons."}, "notes": ["Sites are numbered by element in the order of the structure's list, and are given only where an element's atoms differ by 0.05 e or more.", "A Bader charge is not an oxidation state: in a salt it's usually smaller, and in an alloy it also counts how the atoms share the space.", "Our own script averages the atoms' charges, and gives any maximum of the density on a bond between two like atoms of a non-metal or metalloid to those atoms.", "The remaining notes are on the crystal's structure and ground state.", "r²SCAN+U+rVV10 can choose the wrong magnetic order, or give one to a crystal that really has none."], "caution": "The crystal's structure or ground state is in some doubt; see the notes after the results.", "values": {"mean_charges_e": {"K": 0.85, "Ag": 0.68, "Mo": 1.57, "Br": -0.52}, "charges_of_unlike_sites_e": {"Br1": -0.49, "Br2": -0.59, "Br3": -0.48}, "mean_basin_volumes_Å3": {"K": 21.9, "Ag": 18.0, "Mo": 15.2, "Br": 38.1}}, "structure": {"cell": {"a": 7.112, "b": 11.626, "c": 14.016, "beta": 92.12}, "sites": [["K", "4a", 0, 0, 0], ["Ag", "4e", 0, 0.3239, 0.25], ["Mo", "4e", 0, 0.6598, 0.25], ["Br", "8f", 0.1287, 0.4911, 0.3614], ["Br", "8f", 0.1595, 0.1961, 0.8672], ["Br", "8f", 0.1936, 0.1666, 0.3481]], "relaxed_in": "r²SCAN+U+rVV10 (U = 2.7 eV on Mo)", "starting_structure": "a calculated one from the Alexandria database"}, "ground_state": {"method": "r²SCAN+U+rVV10", "program": "our DFT code", "energy_above_hull_meV_per_atom": 59, "magnetic_order": "antiferromagnetic"}, "notes_on_the_results": {"notes": ["The remaining notes are on the crystal's structure and ground state.", "The crystal's relaxation began in space group P-31c with 18 atoms in the primitive cell, and didn't keep that symmetry.", "Against the structure on which the magnetic orders were first compared, the lowest one's relaxation strains the crystal by up to 3.9% and shifts atoms by up to 0.24 Å.", "The gap in r²SCAN+U+rVV10 may be too narrow, but a U on Mo or W can also open a gap in a crystal that is really a metal."]}, "run_times": {"this_property": ["Our DFT code, r²SCAN+U+rVV10 single point with Bader charges (36 atoms, 96 k-points, spin-polarised): 5.5 min on 16 vCPUs (Intel Xeon)."]}}